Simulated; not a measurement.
{"formula": "HfTe5", "space_group": "Cm", "property": "Pockels effect", "method": {"name": "r²SCAN perturbation theory for χ⁽²⁾, the Raman tensors and the Born charges, and r²SCAN+rVV10 finite displacements for the vibrations at Γ, in a clamped cell at 0 K and at low optical frequency", "program": "The DFT code, with our own scripts for combining those by Veithen, Gonze and Ghosez's formula", "known_error": "The error of these figures isn't known, since our tests against measurement counted no such run."}, "notes": ["If spin–orbit coupling, which this response leaves out, makes the real gap narrower than r²SCAN's is without it, the electrons' response is probably larger, and if it closes or inverts the gap these values don't hold.", "The remaining notes are on the crystal's structure and ground state.", "With spin–orbit coupling a gap in r²SCAN+rVV10 is usually too narrow, so it needn't be nearer the real one than the gap without."], "caution": "Some of these results are doubtful; see the notes after them.", "values": {"largest_r_pm_per_V": null, "largest_n3r_pm_per_V": null, "largest_n3r_over_the_permittivity_along_the_field_pm_per_V": null}, "structure": {"cell": {"a": 13.874, "b": 3.976, "c": 8.917, "beta": 127.69}, "sites": [["Hf", "2a", 0, 0, 0], ["Te", "2a", 0.0571, 0, 0.7318], ["Te", "2a", 0.3647, 0, 0.6854], ["Te", "2a", 0.5145, 0, 0.259], ["Te", "2a", 0.695, 0, 0.1925], ["Te", "2a", 0.7539, 0, 0.9136]], "relaxed_in": "r²SCAN+rVV10", "starting_structure": "a calculated one from the Alexandria database"}, "ground_state": {"method": "r²SCAN+rVV10", "program": "dft", "energy_above_hull_meV_per_atom": 40, "magnetic_order": "none"}, "notes_on_the_results": {"notes": ["This run failed a check, so its figures are only in these notes, as calculated, and aren't given as values. In r²SCAN+rVV10 the least direct gap is only 0.68 eV, under our limit of 0.7 eV, below which a response of third order depends strongly on the gap, and may not be converged.", "The electrons' response keeps r²SCAN's own gap, which is about 0.5 eV on its k-mesh, though a mesh can miss the band edges. The cell is clamped, as above its acoustic resonances, so the part that a piezoelectric strain adds is left out.", "r in pm/V, with its electrons' and its ions' parts in brackets, and x along a, y along b and z normal to both: r₄₂ = +15.9 (+1.12, +14.8), r₁₁ = −8.82 (−4.91, −3.91), r₅₁ = −5.58 (−1.18, −4.40), r₂₁ = −5.26 (−0.20, −5.06), r₆₂ = −4.69 (−0.21, −4.48), r₃₁ = −2.41 (−4.76, +2.34), and the other independent entries are smaller.", "The largest coefficient for any polarisation of the light and direction of the field is 17.0 pm/V, for light polarised at θ = 47° from z and φ = 105° from x, and a field at θ = 83° from z and φ = 99° from x. The clamped permittivity along that field is 172.", "Of that coefficient, taken as positive, the electrons give +1.56 pm/V and the ions +15.4. The ions' largest part comes from the vibration at 29 cm⁻¹ (+13.3 pm/V, with its kinetic energy 91% on Te). An assumed error of 0.06 eV/Å² in the force constants could change the largest r by about 2.07 pm/V.", "The electrons' refractive index n at low frequency is 2.733 for light polarised at θ = 2° from z and φ = 180° from x; 5.326 along b; 5.530 at θ = 88° from z and φ = 0° from x (x lies along a, and z is normal to a and b). A field E changes the refractive index n by −n³rE/2.", "The product n³r reaches 1643 pm/V, for light polarised at θ = 83° from z and φ = 0° from x, and a field at θ = 88° from z and φ = 180° from x. There n is 5.449 and r is 10.2 pm/V, of which the electrons give +5.18 pm/V and the ions +4.97. The ions' largest parts come from the vibrations at 79 cm⁻¹ (+6.56 pm/V, with its kinetic energy 86% on Te and 14% on Hf) and 40 cm⁻¹ (−2.10 pm/V, with 86% on Te and 14% on Hf).", "The ratio of n³r to the clamped permittivity along the field reaches 52.9 pm/V, for light polarised along a and a field at θ = 20° from z and φ = 180° from x. There n is 5.522, the clamped permittivity is 12.3, and r is 3.88 pm/V, of which the electrons give +1.29 pm/V and the ions +2.59. The ions' largest part comes from the vibration at 79 cm⁻¹ (+2.45 pm/V, with its kinetic energy 86% on Te and 14% on Hf).", "The remaining notes are on the crystal's structure and ground state.", "The crystal lies 40 meV per atom above another structure of this formula, a measured one (COD 1527386) in space group Cmcm.", "In r²SCAN+rVV10, a gap as narrow as this crystal's is often half the real one, or less."]}, "run_times": {"this_property": ["r²SCAN DFPT Raman tensors and χ⁽²⁾ with their ground state (6 atoms, 108 k-points, 605-point k-mesh for the density and further k-points of its own for the field's response): 26 min on 16 vCPUs (AMD EPYC).", "r²SCAN+rVV10 finite-difference Γ-point phonons with their ground state, 2 runs (6 atoms): 2.2 min (225 k-points) and 6.7 min (800 k-points) on 16 vCPUs (AMD EPYC).", "r²SCAN DFPT permittivity and Born charges with their ground state (6 atoms, 225 k-points, 450-point k-mesh for the density and further k-points of its own for the field's response): 1.7 min on 16 vCPUs (AMD EPYC).", "Together these used 9.7 vCPU-hours."]}}